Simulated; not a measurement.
{"material": "amorphous Ti₀.₆La₀.₄O₁.₈ on GaN", "family": "amorphous insulators on GaN and silicon carbide", "design": {"channel": "GaN", "host": "Ti", "guest": "La", "share": 0.4, "nitrogen": 0}, "what": "one periodic stack of amorphous Ti₀.₆La₀.₄O₁.₈ and GaN(0001), with two interfaces", "formula": "Ga120La14Ti21H18N120O72", "method": "Quenched from the melt with the learned potential PET-MAD, and partly relaxed in r²SCAN with the channel's inner planes held. The barriers use this stack's line-up, HSE06 edges for the channel, and dielectric-dependent PBE0 edges for the vibrating glass. The channel is two mirrored halves, whose backs are capped with hydrogen and face each other across a gap.", "check_against_measurements": {"summary": "Barriers for holes were compared with 18 photoemission values from three groups, mostly of simple oxides on GaN. A change of insulator within one group's values was 0.63 eV off, against 1.03 eV for predicting no change, but among the metal oxides alone it was hardly better than predicting no change. Barriers for electrons failed the same check (1.6 eV off, no better than no change), and oxynitrides, the interface's own dipole and the other properties are unchecked.", "properties": {"barrier for holes": {"bar": "missed, with an error in a change of 0.63 eV, where 0.5 was allowed and predicting no change gives 1.03", "least_change_taken_as_resolved": "0.65 eV"}}, "failed": {"barrier for electrons": "an error in a change of 1.63 eV, against a bar of 0.50 and 1.60 for predicting no change"}}, "known_limit": "Against 12 measured cases on GaN and SiC, ten of this method's conduction edges were within about 0.8 eV, as often high as low. MgO's was about 3 eV too low, and that of an oxide of Al and Ti 1.5 eV too high. So a change in the barrier for electrons between insulators was no better than predicting none.", "caveats": ["By our own rule, a cell is partly crystallised if its cations' strongest Bragg peak is over half a perfect crystal's. Glassy ones have 0.15 to 0.4 of it, and some lie between.", "The hybrid's gaps of these glasses can miss those of real films by about 2 eV either way. Silica's is 9.9 eV against a measured 8.9 (Afanas'ev and Stesmans, 2000), and MgO's barriers on GaN are 2.3 eV for holes and 0.1 for electrons, against a measured 1.2 and 2.8 (Supardan and colleagues, 2019)."], "against_photoemission": "This very pair wasn't compared. In the check's TiO₂ on GaN, the insulator's conduction edge over the channel's valence edge is 0.53 eV above one group's measured value, and the barrier for holes is 0.34 eV above one group's measured value. This design may miss by another amount.", "quench_ps": 14.1, "partly_crystallised": false, "strongest_bragg_peak_of_the_cations": 0.243, "barriers_ev": {"electrons": 0.946, "holes": 0.931}, "r2scan_gap_at_one_k_point_ev": 2.27, "largest_force_left_ev_angstrom": 0.098, "structure_from_learned_potential": {"lattice_angstrom": [[9.567, 5.524, 0.0], [-9.567, 5.524, 0.0], [0.0, 0.0, 44.547]], "sites_fractional": [["Ga", 0.005, 0.5051, 0.6287], ["Ga", 0.1741, 0.8346, 0.6276], ["Ga", 0.0022, 0.9954, 0.6312], ["Ga", 0.1691, 0.3344, 0.63], ["Ga", 0.336, 0.6688, 0.6305], ["Ga", 0.335, 0.1617, 0.6295], ["Ga", 0.5044, 0.5022, 0.6289], ["Ga", 0.6688, 0.8328, 0.6301], ["Ga", 0.5057, 0.0022, 0.6293], ["Ga", 0.6721, 0.3365, 0.6288], ["Ga", 0.8371, 0.6681, 0.628], ["Ga", 0.8399, 0.1729, 0.6296], ["N", 0.1725, 0.6675, 0.6144], ["N", 0.3397, 0.0013, 0.6139], ["N", 0.1677, 0.1656, 0.6169], ["N", 0.3366, 0.5009, 0.6162], ["N", 0.5029, 0.8344, 0.6156], ["N", 0.5007, 0.3328, 0.616], ["N", 0.6694, 0.668, 0.6146], ["N", 0.8367, 0.0015, 0.6169], ["N", 0.6715, 0.1696, 0.6156], ["N", 0.8381, 0.5024, 0.6144], ["N", 0.0054, 0.8329, 0.6148], ["N", 0.0055, 0.3373, 0.6149], ["Ga", 0.1676, 0.6665, 0.571], ["Ga", 0.3344, 0.0003, 0.5709], ["Ga", 0.1665, 0.1663, 0.5722], ["Ga", 0.3335, 0.5002, 0.5718], ["Ga", 0.5001, 0.8333, 0.5717], ["Ga", 0.4998, 0.3331, 0.5717], ["Ga", 0.6669, 0.667, 0.5711], ["Ga", 0.8339, 0.0001, 0.5722], ["Ga", 0.6673, 0.1669, 0.5715], ["Ga", 0.8342, 0.5004, 0.571], ["Ga", 0.0008, 0.8335, 0.5712], ["Ga", 0.0008, 0.3339, 0.5713], ["N", 0.0, 0.5, 0.5572], ["N", 0.1667, 0.8333, 0.5572], ["N", 0.0, 0.0, 0.5572], ["N", 0.1667, 0.3333, 0.5572], ["N", 0.3333, 0.6667, 0.5572], ["N", 0.3333, 0.1667, 0.5572], ["N", 0.5, 0.5, 0.5572], ["N", 0.6667, 0.8333, 0.5572], ["N", 0.5, 0.0, 0.5572], ["N", 0.6667, 0.3333, 0.5572], ["N", 0.8333, 0.6667, 0.5572], ["N", 0.8333, 0.1667, 0.5572], ["Ga", 0.0, 0.5, 0.5132], ["Ga", 0.1667, 0.8333, 0.5132], ["Ga", 0.0, 0.0, 0.5132], ["Ga", 0.1667, 0.3333, 0.5132], ["Ga", 0.3333, 0.6667, 0.5132], ["Ga", 0.3333, 0.1667, 0.5132], ["Ga", 0.5, 0.5, 0.5132], ["Ga", 0.6667, 0.8333, 0.5132], ["Ga", 0.5, 0.0, 0.5132], ["Ga", 0.6667, 0.3333, 0.5132], ["Ga", 0.8333, 0.6667, 0.5132], ["Ga", 0.8333, 0.1667, 0.5132], ["N", 0.1667, 0.6667, 0.4989], ["N", 0.3333, 1.0, 0.4989], ["N", 0.1667, 0.1667, 0.4989], ["N", 0.3333, 0.5, 0.4989], ["N", 0.5, 0.8333, 0.4989], ["N", 0.5, 0.3333, 0.4989], ["N", 0.6667, 0.6667, 0.4989], ["N", 0.8333, 1.0, 0.4989], ["N", 0.6667, 0.1667, 0.4989], ["N", 0.8333, 0.5, 0.4989], ["N", 0.0, 0.8333, 0.4989], ["N", 1.0, 0.3333, 0.4989], ["Ga", 0.1667, 0.6667, 0.4549], ["Ga", 0.3333, 1.0, 0.4549], ["Ga", 0.1667, 0.1667, 0.4549], ["Ga", 0.3333, 0.5, 0.4549], ["Ga", 0.5, 0.8333, 0.4549], ["Ga", 0.5, 0.3333, 0.4549], ["Ga", 0.6667, 0.6667, 0.4549], ["Ga", 0.8333, 1.0, 0.4549], ["Ga", 0.6667, 0.1667, 0.4549], ["Ga", 0.8333, 0.5, 0.4549], ["Ga", 0.0, 0.8333, 0.4549], ["Ga", 1.0, 0.3333, 0.4549], ["N", 0.0, 0.5, 0.4406], ["N", 0.1667, 0.8333, 0.4406], ["N", 0.0, 0.0, 0.4406], ["N", 0.1667, 0.3333, 0.4406], ["N", 0.3333, 0.6667, 0.4406], ["N", 0.3333, 0.1667, 0.4406], ["N", 0.5, 0.5, 0.4406], ["N", 0.6667, 0.8333, 0.4406], ["N", 0.5, 0.0, 0.4406], ["N", 0.6667, 0.3333, 0.4406], ["N", 0.8333, 0.6667, 0.4406], ["N", 0.8333, 0.1667, 0.4406], ["Ga", 0.0, 0.5, 0.3966], ["Ga", 0.1667, 0.8333, 0.3966], ["Ga", 0.0, 0.0, 0.3966], ["Ga", 0.1667, 0.3333, 0.3966], ["Ga", 0.3333, 0.6667, 0.3966], ["Ga", 0.3333, 0.1667, 0.3966], ["Ga", 0.5, 0.5, 0.3966], ["Ga", 0.6667, 0.8333, 0.3966], ["Ga", 0.5, 0.0, 0.3966], ["Ga", 0.6667, 0.3333, 0.3966], ["Ga", 0.8333, 0.6667, 0.3966], ["Ga", 0.8333, 0.1667, 0.3966], ["N", 0.1667, 0.6667, 0.3823], ["N", 0.3333, 1.0, 0.3823], ["N", 0.1667, 0.1667, 0.3823], ["N", 0.3333, 0.5, 0.3823], ["N", 0.5, 0.8333, 0.3823], ["N", 0.5, 0.3333, 0.3823], ["N", 0.6667, 0.6667, 0.3823], ["N", 0.8333, 1.0, 0.3823], ["N", 0.6667, 0.1667, 0.3823], ["N", 0.8333, 0.5, 0.3823], ["N", 0.0, 0.8333, 0.3823], ["N", 1.0, 0.3333, 0.3823], ["H", 0.3333, 1.0, 0.3594], ["H", 0.1667, 0.1667, 0.3594], ["H", 0.3333, 0.5, 0.3594], ["H", 0.5, 0.8333, 0.3594], ["H", 0.6667, 0.6667, 0.3594], ["H", 0.6667, 0.1667, 0.3594], ["H", 0.8333, 0.5, 0.3594], ["H", 0.0, 0.8333, 0.3594], ["H", 1.0, 0.3333, 0.3594], ["Ga", 0.9917, 0.4923, 0.0001], ["Ga", 0.1629, 0.8355, 0.9997], ["Ga", 0.9946, 0.9975, 0.0007], ["Ga", 0.165, 0.337, 0.0001], ["Ga", 0.3268, 0.6658, 0.9983], ["Ga", 0.3233, 0.1625, 0.9994], ["Ga", 0.4931, 0.5068, 0.0007], ["Ga", 0.6605, 0.8331, 0.0017], ["Ga", 0.4894, 0.0, 0.9976], ["Ga", 0.6672, 0.327, 0.0014], ["Ga", 0.8274, 0.6634, 1.0], ["Ga", 0.8354, 0.1645, 0.0013], ["N", 0.1588, 0.6647, 0.0128], ["N", 0.3276, 0.0008, 0.0148], ["N", 0.1608, 0.1663, 0.014], ["N", 0.328, 0.5031, 0.0155], ["N", 0.4925, 0.834, 0.0131], ["N", 0.497, 0.3332, 0.0115], ["N", 0.6631, 0.6667, 0.0151], ["N", 0.8295, 0.9974, 0.0155], ["N", 0.6624, 0.1588, 0.0142], ["N", 0.8282, 0.498, 0.0145], ["N", 0.9952, 0.8307, 0.0144], ["N", 0.9986, 0.333, 0.0156], ["Ga", 0.166, 0.6664, 0.0575], ["Ga", 0.3331, 0.0001, 0.0583], ["Ga", 0.166, 0.1668, 0.0581], ["Ga", 0.3325, 0.5008, 0.0586], ["Ga", 0.4984, 0.8335, 0.0576], ["Ga", 0.4994, 0.3333, 0.0575], ["Ga", 0.6666, 0.6667, 0.0586], ["Ga", 0.8332, 0.9998, 0.0589], ["Ga", 0.6658, 0.1646, 0.0582], ["Ga", 0.8332, 0.5002, 0.0585], ["Ga", 0.9997, 0.833, 0.0582], ["Ga", 0.0004, 0.3336, 0.0588], ["N", 0.0, 0.5, 0.0727], ["N", 0.1667, 0.8333, 0.0727], ["N", 0.0, 0.0, 0.0727], ["N", 0.1667, 0.3333, 0.0727], ["N", 0.3333, 0.6667, 0.0727], ["N", 0.3333, 0.1667, 0.0727], ["N", 0.5, 0.5, 0.0727], ["N", 0.6667, 0.8333, 0.0727], ["N", 0.5, 0.0, 0.0727], ["N", 0.6667, 0.3333, 0.0727], ["N", 0.8333, 0.6667, 0.0727], ["N", 0.8333, 0.1667, 0.0727], ["Ga", 0.0, 0.5, 0.1166], ["Ga", 0.1667, 0.8333, 0.1166], ["Ga", 0.0, 0.0, 0.1166], ["Ga", 0.1667, 0.3333, 0.1166], ["Ga", 0.3333, 0.6667, 0.1166], ["Ga", 0.3333, 0.1667, 0.1166], ["Ga", 0.5, 0.5, 0.1166], ["Ga", 0.6667, 0.8333, 0.1166], ["Ga", 0.5, 0.0, 0.1166], ["Ga", 0.6667, 0.3333, 0.1166], ["Ga", 0.8333, 0.6667, 0.1166], ["Ga", 0.8333, 0.1667, 0.1166], ["N", 0.1667, 0.6667, 0.131], ["N", 0.3333, 1.0, 0.131], ["N", 0.1667, 0.1667, 0.131], ["N", 0.3333, 0.5, 0.131], ["N", 0.5, 0.8333, 0.131], ["N", 0.5, 0.3333, 0.131], ["N", 0.6667, 0.6667, 0.131], ["N", 0.8333, 1.0, 0.131], ["N", 0.6667, 0.1667, 0.131], ["N", 0.8333, 0.5, 0.131], ["N", 0.0, 0.8333, 0.131], ["N", 1.0, 0.3333, 0.131], ["Ga", 0.1667, 0.6667, 0.1749], ["Ga", 0.3333, 1.0, 0.1749], ["Ga", 0.1667, 0.1667, 0.1749], ["Ga", 0.3333, 0.5, 0.1749], ["Ga", 0.5, 0.8333, 0.1749], ["Ga", 0.5, 0.3333, 0.1749], ["Ga", 0.6667, 0.6667, 0.1749], ["Ga", 0.8333, 1.0, 0.1749], ["Ga", 0.6667, 0.1667, 0.1749], ["Ga", 0.8333, 0.5, 0.1749], ["Ga", 0.0, 0.8333, 0.1749], ["Ga", 1.0, 0.3333, 0.1749], ["N", 0.0, 0.5, 0.1893], ["N", 0.1667, 0.8333, 0.1893], ["N", 0.0, 0.0, 0.1893], ["N", 0.1667, 0.3333, 0.1893], ["N", 0.3333, 0.6667, 0.1893], ["N", 0.3333, 0.1667, 0.1893], ["N", 0.5, 0.5, 0.1893], ["N", 0.6667, 0.8333, 0.1893], ["N", 0.5, 0.0, 0.1893], ["N", 0.6667, 0.3333, 0.1893], ["N", 0.8333, 0.6667, 0.1893], ["N", 0.8333, 0.1667, 0.1893], ["Ga", 0.0, 0.5, 0.2332], ["Ga", 0.1667, 0.8333, 0.2332], ["Ga", 0.0, 0.0, 0.2332], ["Ga", 0.1667, 0.3333, 0.2332], ["Ga", 0.3333, 0.6667, 0.2332], ["Ga", 0.3333, 0.1667, 0.2332], ["Ga", 0.5, 0.5, 0.2332], ["Ga", 0.6667, 0.8333, 0.2332], ["Ga", 0.5, 0.0, 0.2332], ["Ga", 0.6667, 0.3333, 0.2332], ["Ga", 0.8333, 0.6667, 0.2332], ["Ga", 0.8333, 0.1667, 0.2332], ["N", 0.1667, 0.6667, 0.2476], ["N", 0.3333, 1.0, 0.2476], ["N", 0.1667, 0.1667, 0.2476], ["N", 0.3333, 0.5, 0.2476], ["N", 0.5, 0.8333, 0.2476], ["N", 0.5, 0.3333, 0.2476], ["N", 0.6667, 0.6667, 0.2476], ["N", 0.8333, 1.0, 0.2476], ["N", 0.6667, 0.1667, 0.2476], ["N", 0.8333, 0.5, 0.2476], ["N", 0.0, 0.8333, 0.2476], ["N", 1.0, 0.3333, 0.2476], ["H", 0.3333, 1.0, 0.2705], ["H", 0.1667, 0.1667, 0.2705], ["H", 0.3333, 0.5, 0.2705], ["H", 0.5, 0.8333, 0.2705], ["H", 0.6667, 0.6667, 0.2705], ["H", 0.6667, 0.1667, 0.2705], ["H", 0.8333, 0.5, 0.2705], ["H", 0.0, 0.8333, 0.2705], ["H", 1.0, 0.3333, 0.2705], ["La", 0.1285, 0.3995, 0.7627], ["O", 0.8193, 0.6648, 0.6696], ["O", 0.2928, 0.8563, 0.9004], ["O", 0.2153, 0.8343, 0.6679], ["O", 0.8403, 0.3501, 0.8974], ["La", 0.4124, 0.9291, 0.7689], ["O", 0.3569, 0.8203, 0.8247], ["O", 0.3152, 0.6648, 0.9565], ["O", 0.7131, 0.7768, 0.7743], ["Ti", 0.9246, 0.8102, 0.6993], ["O", 0.5363, 0.9844, 0.871], ["O", 0.9902, 0.9503, 0.6714], ["O", 0.7677, 0.6308, 0.7245], ["O", 0.8986, 0.4703, 0.8371], ["Ti", 0.7558, 0.5613, 0.7631], ["O", 0.1447, 0.9928, 0.9082], ["O", 0.2934, 0.5321, 0.8462], ["O", 0.8063, 0.8365, 0.9045], ["O", 0.5577, 0.3699, 0.7195], ["O", 0.7572, 0.3975, 0.7605], ["O", 0.4165, 0.5321, 0.7254], ["O", 0.3935, 0.0999, 0.726], ["O", 0.8642, 0.2075, 0.6706], ["Ti", 0.023, 0.3587, 0.6904], ["O", 0.5485, 0.7306, 0.8312], ["O", 0.8772, 0.1879, 0.9606], ["O", 0.854, 0.9422, 0.8217], ["O", 0.8166, 0.6702, 0.9582], ["Ti", 0.6685, 0.8633, 0.8046], ["La", 0.3585, 0.2804, 0.7964], ["Ti", 0.5154, 0.6348, 0.7596], ["Ti", 0.3247, 0.5141, 0.9328], ["O", 0.3402, 0.3754, 0.91], ["La", 0.06, 0.4171, 0.863], ["O", 0.1181, 0.1105, 0.8096], ["Ti", 0.3495, 0.9111, 0.8594], ["O", 0.0622, 0.1905, 0.8669], ["O", 0.6522, 0.8173, 0.6716], ["La", 0.9893, 0.9216, 0.7752], ["O", 0.6401, 0.2598, 0.8521], ["La", 0.52, 0.8784, 0.9248], ["O", 0.8234, 0.163, 0.8506], ["La", 0.7563, 0.2574, 0.8062], ["O", 0.1599, 0.484, 0.9094], ["O", 0.3269, 0.1256, 0.6704], ["La", 0.1007, 0.6489, 0.9292], ["O", 0.3482, 0.6685, 0.6727], ["La", 0.7624, 0.0226, 0.7089], ["O", 0.3164, 0.8305, 0.7185], ["Ti", 0.8169, 0.8259, 0.9439], ["Ti", 0.9865, 0.1333, 0.8302], ["O", 0.9436, 0.6333, 0.891], ["O", 0.9082, 0.9238, 0.7275], ["O", 0.3547, 0.5087, 0.7864], ["O", 0.4206, 0.3411, 0.8459], ["La", 0.9672, 0.8422, 0.8699], ["Ti", 0.0863, 0.7089, 0.8062], ["O", 0.1758, 0.8644, 0.7827], ["Ti", 0.7056, 0.1577, 0.8781], ["O", 0.9926, 0.2756, 0.8066], ["O", 0.0302, 0.5213, 0.6699], ["La", 0.5207, 0.3602, 0.9377], ["Ti", 0.5802, 0.2364, 0.742], ["O", 0.1624, 0.3365, 0.6726], ["O", 0.5151, 0.0163, 0.6714], ["O", 0.9726, 0.2498, 0.7238], ["O", 0.4746, 0.5209, 0.9599], ["O", 0.1869, 0.3555, 0.9593], ["O", 0.6155, 0.4223, 0.8894], ["Ti", 0.4942, 0.6772, 0.6934], ["O", 0.4516, 0.9977, 0.9568], ["O", 0.6567, 0.0166, 0.7953], ["O", 0.3563, 0.068, 0.8467], ["O", 0.7664, 0.6291, 0.852], ["O", 0.2213, 0.2461, 0.7533], ["O", 0.9112, 0.6732, 0.7875], ["Ti", 0.2861, 0.0028, 0.9316], ["O", 0.6882, 0.377, 0.6692], ["Ti", 0.1592, 0.6891, 0.6999], ["O", 0.1624, 0.5968, 0.797], ["Ti", 0.7995, 0.5001, 0.8687], ["O", 0.473, 0.7596, 0.7794], ["O", 0.9578, 0.4615, 0.9588], ["Ti", 0.3539, 0.6496, 0.8153], ["O", 0.1242, 0.5259, 0.7198], ["O", 0.4348, 0.1546, 0.9054], ["O", 0.1169, 0.7842, 0.843], ["O", 0.4557, 0.6561, 0.9075], ["La", 0.5217, 0.5673, 0.869], ["Ti", 0.3628, 0.9904, 0.6908], ["O", 0.1679, 0.8525, 0.958], ["Ti", 0.4741, 0.2382, 0.868], ["O", 0.5663, 0.789, 0.7259], ["La", 0.1081, 0.1809, 0.9243], ["O", 0.0449, 0.7564, 0.7136], ["O", 0.7183, 0.1055, 0.916], ["O", 0.6806, 0.3, 0.9595], ["O", 0.6713, 0.8404, 0.9599], ["O", 0.304, 0.1526, 0.957], ["O", 0.5792, 0.5053, 0.775], ["La", 0.3146, 0.2796, 0.7072], ["O", 0.5107, 0.1862, 0.7805], ["Ti", 0.8195, 0.2884, 0.9397], ["Ti", 0.6691, 0.5011, 0.6902], ["O", 0.6426, 0.1192, 0.7353], ["O", 0.5205, 0.5172, 0.6721], ["O", 0.9728, 0.9826, 0.9589]]}, "structure_after_r2scan": {"lattice_angstrom": [[9.567, 5.524, 0.0], [-9.567, 5.524, 0.0], [0.0, 0.0, 44.547]], "sites_fractional": [["Ga", 0.0057, 0.5051, 0.6292], ["Ga", 0.1748, 0.8347, 0.628], ["Ga", 0.0027, 0.9951, 0.6316], ["Ga", 0.1699, 0.3345, 0.6304], ["Ga", 0.3369, 0.669, 0.6311], ["Ga", 0.3355, 0.1615, 0.6297], ["Ga", 0.5053, 0.5025, 0.6294], ["Ga", 0.6692, 0.8326, 0.6303], ["Ga", 0.5065, 0.0024, 0.6295], ["Ga", 0.6727, 0.3368, 0.6292], ["Ga", 0.8378, 0.6683, 0.6282], ["Ga", 0.8407, 0.1733, 0.6299], ["N", 0.1734, 0.6676, 0.6146], ["N", 0.3405, 0.0013, 0.614], ["N", 0.1681, 0.1655, 0.6169], ["N", 0.3375, 0.5014, 0.6165], ["N", 0.5034, 0.8343, 0.6158], ["N", 0.5015, 0.3332, 0.6161], ["N", 0.6701, 0.668, 0.6148], ["N", 0.8373, 0.0017, 0.617], ["N", 0.6725, 0.1701, 0.6157], ["N", 0.8389, 0.5025, 0.6146], ["N", 0.0061, 0.833, 0.6149], ["N", 0.0066, 0.3376, 0.615], ["Ga", 0.1678, 0.6666, 0.5713], ["Ga", 0.3345, 0.0003, 0.571], ["Ga", 0.1665, 0.1663, 0.5723], ["Ga", 0.3336, 0.5004, 0.5721], ["Ga", 0.5, 0.8333, 0.5719], ["Ga", 0.4999, 0.3332, 0.5719], ["Ga", 0.6669, 0.6671, 0.5713], ["Ga", 0.8339, 0.0002, 0.5724], ["Ga", 0.6674, 0.167, 0.5717], ["Ga", 0.8344, 0.5005, 0.5712], ["Ga", 0.0009, 0.8335, 0.5714], ["Ga", 0.001, 0.3341, 0.5716], ["N", 0.0, 0.5, 0.5572], ["N", 0.1667, 0.8333, 0.5572], ["N", 0.0, 0.0, 0.5572], ["N", 0.1667, 0.3333, 0.5572], ["N", 0.3333, 0.6667, 0.5572], ["N", 0.3333, 0.1667, 0.5572], ["N", 0.5, 0.5, 0.5572], ["N", 0.6667, 0.8333, 0.5572], ["N", 0.5, 0.0, 0.5572], ["N", 0.6667, 0.3333, 0.5572], ["N", 0.8333, 0.6667, 0.5572], ["N", 0.8333, 0.1667, 0.5572], ["Ga", 0.0, 0.5, 0.5132], ["Ga", 0.1667, 0.8333, 0.5132], ["Ga", 0.0, 0.0, 0.5132], ["Ga", 0.1667, 0.3333, 0.5132], ["Ga", 0.3333, 0.6667, 0.5132], ["Ga", 0.3333, 0.1667, 0.5132], ["Ga", 0.5, 0.5, 0.5132], ["Ga", 0.6667, 0.8333, 0.5132], ["Ga", 0.5, 0.0, 0.5132], ["Ga", 0.6667, 0.3333, 0.5132], ["Ga", 0.8333, 0.6667, 0.5132], ["Ga", 0.8333, 0.1667, 0.5132], ["N", 0.1667, 0.6667, 0.4989], ["N", 0.3333, 1.0, 0.4989], ["N", 0.1667, 0.1667, 0.4989], ["N", 0.3333, 0.5, 0.4989], ["N", 0.5, 0.8333, 0.4989], ["N", 0.5, 0.3333, 0.4989], ["N", 0.6667, 0.6667, 0.4989], ["N", 0.8333, 1.0, 0.4989], ["N", 0.6667, 0.1667, 0.4989], ["N", 0.8333, 0.5, 0.4989], ["N", 0.0, 0.8333, 0.4989], ["N", 1.0, 0.3333, 0.4989], ["Ga", 0.1667, 0.6667, 0.4549], ["Ga", 0.3333, 1.0, 0.4549], ["Ga", 0.1667, 0.1667, 0.4549], ["Ga", 0.3333, 0.5, 0.4549], ["Ga", 0.5, 0.8333, 0.4549], ["Ga", 0.5, 0.3333, 0.4549], ["Ga", 0.6667, 0.6667, 0.4549], ["Ga", 0.8333, 1.0, 0.4549], ["Ga", 0.6667, 0.1667, 0.4549], ["Ga", 0.8333, 0.5, 0.4549], ["Ga", 0.0, 0.8333, 0.4549], ["Ga", 1.0, 0.3333, 0.4549], ["N", 0.0, 0.5, 0.4406], ["N", 0.1667, 0.8333, 0.4406], ["N", 0.0, 0.0, 0.4406], ["N", 0.1667, 0.3333, 0.4406], ["N", 0.3333, 0.6667, 0.4406], ["N", 0.3333, 0.1667, 0.4406], ["N", 0.5, 0.5, 0.4406], ["N", 0.6667, 0.8333, 0.4406], ["N", 0.5, 0.0, 0.4406], ["N", 0.6667, 0.3333, 0.4406], ["N", 0.8333, 0.6667, 0.4406], ["N", 0.8333, 0.1667, 0.4406], ["Ga", 0.0, 0.5, 0.3966], ["Ga", 0.1667, 0.8333, 0.3966], ["Ga", 0.0, 0.0, 0.3966], ["Ga", 0.1667, 0.3333, 0.3966], ["Ga", 0.3333, 0.6667, 0.3966], ["Ga", 0.3333, 0.1667, 0.3966], ["Ga", 0.5, 0.5, 0.3966], ["Ga", 0.6667, 0.8333, 0.3966], ["Ga", 0.5, 0.0, 0.3966], ["Ga", 0.6667, 0.3333, 0.3966], ["Ga", 0.8333, 0.6667, 0.3966], ["Ga", 0.8333, 0.1667, 0.3966], ["N", 0.1667, 0.6667, 0.3823], ["N", 0.3333, 1.0, 0.3823], ["N", 0.1667, 0.1667, 0.3823], ["N", 0.3333, 0.5, 0.3823], ["N", 0.5, 0.8333, 0.3823], ["N", 0.5, 0.3333, 0.3823], ["N", 0.6667, 0.6667, 0.3823], ["N", 0.8333, 1.0, 0.3823], ["N", 0.6667, 0.1667, 0.3823], ["N", 0.8333, 0.5, 0.3823], ["N", 0.0, 0.8333, 0.3823], ["N", 1.0, 0.3333, 0.3823], ["H", 0.3333, 1.0, 0.3594], ["H", 0.1667, 0.1667, 0.3594], ["H", 0.3333, 0.5, 0.3594], ["H", 0.5, 0.8333, 0.3594], ["H", 0.6667, 0.6667, 0.3594], ["H", 0.6667, 0.1667, 0.3594], ["H", 0.8333, 0.5, 0.3594], ["H", 0.0, 0.8333, 0.3594], ["H", 1.0, 0.3333, 0.3594], ["Ga", 0.9926, 0.4929, 0.0002], ["Ga", 0.1634, 0.835, 0.9994], ["Ga", 0.9949, 0.9976, 0.0006], ["Ga", 0.1653, 0.3363, 1.0], ["Ga", 0.3271, 0.6652, 0.9982], ["Ga", 0.3235, 0.1615, 0.9992], ["Ga", 0.4937, 0.5062, 0.0007], ["Ga", 0.6611, 0.8331, 0.0016], ["Ga", 0.4902, 0.9992, 0.9975], ["Ga", 0.668, 0.327, 0.0013], ["Ga", 0.828, 0.6641, 0.0001], ["Ga", 0.8357, 0.1648, 0.0014], ["N", 0.1597, 0.6648, 0.013], ["N", 0.3282, 0.0003, 0.0147], ["N", 0.1615, 0.1659, 0.0141], ["N", 0.3285, 0.5027, 0.0155], ["N", 0.4929, 0.8334, 0.0133], ["N", 0.4974, 0.3323, 0.0116], ["N", 0.6633, 0.6668, 0.0152], ["N", 0.83, 0.9975, 0.0155], ["N", 0.663, 0.1589, 0.0143], ["N", 0.8287, 0.4983, 0.0146], ["N", 0.9961, 0.8312, 0.0144], ["N", 0.9993, 0.3334, 0.0156], ["Ga", 0.166, 0.6665, 0.0574], ["Ga", 0.333, 0.0, 0.0581], ["Ga", 0.166, 0.1667, 0.058], ["Ga", 0.3324, 0.5008, 0.0585], ["Ga", 0.4985, 0.8335, 0.0575], ["Ga", 0.4994, 0.3332, 0.0573], ["Ga", 0.6665, 0.6668, 0.0585], ["Ga", 0.8332, 0.9998, 0.0587], ["Ga", 0.6658, 0.1645, 0.0581], ["Ga", 0.8333, 0.5003, 0.0584], ["Ga", 0.9999, 0.8331, 0.058], ["Ga", 0.0006, 0.3337, 0.0587], ["N", 0.0, 0.5, 0.0727], ["N", 0.1667, 0.8333, 0.0727], ["N", 0.0, 0.0, 0.0727], ["N", 0.1667, 0.3333, 0.0727], ["N", 0.3333, 0.6667, 0.0727], ["N", 0.3333, 0.1667, 0.0727], ["N", 0.5, 0.5, 0.0727], ["N", 0.6667, 0.8333, 0.0727], ["N", 0.5, 0.0, 0.0727], ["N", 0.6667, 0.3333, 0.0727], ["N", 0.8333, 0.6667, 0.0727], ["N", 0.8333, 0.1667, 0.0727], ["Ga", 0.0, 0.5, 0.1166], ["Ga", 0.1667, 0.8333, 0.1166], ["Ga", 0.0, 0.0, 0.1166], ["Ga", 0.1667, 0.3333, 0.1166], ["Ga", 0.3333, 0.6667, 0.1166], ["Ga", 0.3333, 0.1667, 0.1166], ["Ga", 0.5, 0.5, 0.1166], ["Ga", 0.6667, 0.8333, 0.1166], ["Ga", 0.5, 0.0, 0.1166], ["Ga", 0.6667, 0.3333, 0.1166], ["Ga", 0.8333, 0.6667, 0.1166], ["Ga", 0.8333, 0.1667, 0.1166], ["N", 0.1667, 0.6667, 0.131], ["N", 0.3333, 1.0, 0.131], ["N", 0.1667, 0.1667, 0.131], ["N", 0.3333, 0.5, 0.131], ["N", 0.5, 0.8333, 0.131], ["N", 0.5, 0.3333, 0.131], ["N", 0.6667, 0.6667, 0.131], ["N", 0.8333, 1.0, 0.131], ["N", 0.6667, 0.1667, 0.131], ["N", 0.8333, 0.5, 0.131], ["N", 0.0, 0.8333, 0.131], ["N", 1.0, 0.3333, 0.131], ["Ga", 0.1667, 0.6667, 0.1749], ["Ga", 0.3333, 1.0, 0.1749], ["Ga", 0.1667, 0.1667, 0.1749], ["Ga", 0.3333, 0.5, 0.1749], ["Ga", 0.5, 0.8333, 0.1749], ["Ga", 0.5, 0.3333, 0.1749], ["Ga", 0.6667, 0.6667, 0.1749], ["Ga", 0.8333, 1.0, 0.1749], ["Ga", 0.6667, 0.1667, 0.1749], ["Ga", 0.8333, 0.5, 0.1749], ["Ga", 0.0, 0.8333, 0.1749], ["Ga", 1.0, 0.3333, 0.1749], ["N", 0.0, 0.5, 0.1893], ["N", 0.1667, 0.8333, 0.1893], ["N", 0.0, 0.0, 0.1893], ["N", 0.1667, 0.3333, 0.1893], ["N", 0.3333, 0.6667, 0.1893], ["N", 0.3333, 0.1667, 0.1893], ["N", 0.5, 0.5, 0.1893], ["N", 0.6667, 0.8333, 0.1893], ["N", 0.5, 0.0, 0.1893], ["N", 0.6667, 0.3333, 0.1893], ["N", 0.8333, 0.6667, 0.1893], ["N", 0.8333, 0.1667, 0.1893], ["Ga", 0.0, 0.5, 0.2332], ["Ga", 0.1667, 0.8333, 0.2332], ["Ga", 0.0, 0.0, 0.2332], ["Ga", 0.1667, 0.3333, 0.2332], ["Ga", 0.3333, 0.6667, 0.2332], ["Ga", 0.3333, 0.1667, 0.2332], ["Ga", 0.5, 0.5, 0.2332], ["Ga", 0.6667, 0.8333, 0.2332], ["Ga", 0.5, 0.0, 0.2332], ["Ga", 0.6667, 0.3333, 0.2332], ["Ga", 0.8333, 0.6667, 0.2332], ["Ga", 0.8333, 0.1667, 0.2332], ["N", 0.1667, 0.6667, 0.2476], ["N", 0.3333, 1.0, 0.2476], ["N", 0.1667, 0.1667, 0.2476], ["N", 0.3333, 0.5, 0.2476], ["N", 0.5, 0.8333, 0.2476], ["N", 0.5, 0.3333, 0.2476], ["N", 0.6667, 0.6667, 0.2476], ["N", 0.8333, 1.0, 0.2476], ["N", 0.6667, 0.1667, 0.2476], ["N", 0.8333, 0.5, 0.2476], ["N", 0.0, 0.8333, 0.2476], ["N", 1.0, 0.3333, 0.2476], ["H", 0.3333, 1.0, 0.2705], ["H", 0.1667, 0.1667, 0.2705], ["H", 0.3333, 0.5, 0.2705], ["H", 0.5, 0.8333, 0.2705], ["H", 0.6667, 0.6667, 0.2705], ["H", 0.6667, 0.1667, 0.2705], ["H", 0.8333, 0.5, 0.2705], ["H", 0.0, 0.8333, 0.2705], ["H", 1.0, 0.3333, 0.2705], ["La", 0.1391, 0.4024, 0.763], ["O", 0.821, 0.6642, 0.6696], ["O", 0.2953, 0.8563, 0.9003], ["O", 0.2156, 0.8357, 0.6681], ["O", 0.843, 0.3503, 0.8972], ["La", 0.4225, 0.9313, 0.7681], ["O", 0.3608, 0.8236, 0.8244], ["O", 0.3146, 0.6611, 0.9567], ["O", 0.7203, 0.7774, 0.775], ["Ti", 0.9282, 0.8089, 0.6994], ["O", 0.538, 0.987, 0.8711], ["O", 0.9914, 0.9514, 0.6716], ["O", 0.771, 0.6302, 0.7244], ["O", 0.9028, 0.4686, 0.8375], ["Ti", 0.7645, 0.5608, 0.7628], ["O", 0.1418, 0.9878, 0.9083], ["O", 0.2979, 0.5395, 0.8471], ["O", 0.8061, 0.8363, 0.9044], ["O", 0.5618, 0.3708, 0.72], ["O", 0.7646, 0.3965, 0.7602], ["O", 0.4209, 0.5334, 0.7262], ["O", 0.3979, 0.0999, 0.7261], ["O", 0.867, 0.2065, 0.6708], ["Ti", 0.0253, 0.3581, 0.6908], ["O", 0.5538, 0.7362, 0.8322], ["O", 0.8764, 0.1877, 0.9609], ["O", 0.8595, 0.9389, 0.8229], ["O", 0.816, 0.6713, 0.9586], ["Ti", 0.6755, 0.8641, 0.8051], ["La", 0.3627, 0.2745, 0.7966], ["Ti", 0.5237, 0.6346, 0.7603], ["Ti", 0.3259, 0.5121, 0.9328], ["O", 0.3415, 0.3736, 0.9101], ["La", 0.0628, 0.4157, 0.8623], ["O", 0.1209, 0.109, 0.8093], ["Ti", 0.3521, 0.914, 0.8589], ["O", 0.0659, 0.1882, 0.8667], ["O", 0.6524, 0.8163, 0.6717], ["La", 0.994, 0.9203, 0.7752], ["O", 0.6457, 0.262, 0.8523], ["La", 0.5211, 0.8782, 0.924], ["O", 0.8278, 0.161, 0.8507], ["La", 0.7628, 0.2592, 0.8063], ["O", 0.1597, 0.4788, 0.9095], ["O", 0.3294, 0.127, 0.6705], ["La", 0.1025, 0.6461, 0.9281], ["O", 0.3477, 0.6679, 0.6733], ["La", 0.7682, 0.0218, 0.7089], ["O", 0.3198, 0.8306, 0.7182], ["Ti", 0.8171, 0.8265, 0.9438], ["Ti", 0.9901, 0.1323, 0.83], ["O", 0.9426, 0.6326, 0.891], ["O", 0.9108, 0.9214, 0.7277], ["O", 0.3643, 0.5094, 0.7879], ["O", 0.4228, 0.342, 0.8459], ["La", 0.9636, 0.8393, 0.8689], ["Ti", 0.0996, 0.7164, 0.8055], ["O", 0.1869, 0.8722, 0.7822], ["Ti", 0.7094, 0.1583, 0.878], ["O", 0.9993, 0.278, 0.8067], ["O", 0.0316, 0.5203, 0.6702], ["La", 0.5198, 0.3566, 0.9375], ["Ti", 0.5869, 0.2363, 0.7417], ["O", 0.1652, 0.337, 0.6728], ["O", 0.5166, 0.0161, 0.6714], ["O", 0.9769, 0.2504, 0.7243], ["O", 0.4751, 0.5172, 0.96], ["O", 0.1873, 0.3512, 0.9594], ["O", 0.6173, 0.4206, 0.8897], ["Ti", 0.4962, 0.6783, 0.6941], ["O", 0.4535, 0.9948, 0.9569], ["O", 0.6669, 0.0185, 0.7954], ["O", 0.3635, 0.0723, 0.8453], ["O", 0.7661, 0.6254, 0.8516], ["O", 0.2295, 0.2476, 0.7535], ["O", 0.9217, 0.6747, 0.7871], ["Ti", 0.284, 0.9982, 0.9311], ["O", 0.6897, 0.3757, 0.6695], ["Ti", 0.1636, 0.6884, 0.6999], ["O", 0.1716, 0.5999, 0.7967], ["Ti", 0.801, 0.4978, 0.8685], ["O", 0.4808, 0.7601, 0.7797], ["O", 0.959, 0.4627, 0.959], ["Ti", 0.36, 0.6523, 0.8155], ["O", 0.1282, 0.5263, 0.7201], ["O", 0.4312, 0.1527, 0.9049], ["O", 0.1214, 0.7882, 0.8426], ["O", 0.4577, 0.6542, 0.9081], ["La", 0.5234, 0.5667, 0.8691], ["Ti", 0.3648, 0.9913, 0.6907], ["O", 0.1679, 0.848, 0.9578], ["Ti", 0.4777, 0.2393, 0.8678], ["O", 0.5724, 0.7906, 0.7263], ["La", 0.1099, 0.1797, 0.9235], ["O", 0.0478, 0.7557, 0.7141], ["O", 0.7199, 0.1064, 0.916], ["O", 0.6824, 0.3004, 0.9597], ["O", 0.6714, 0.8408, 0.96], ["O", 0.3042, 0.1483, 0.957], ["O", 0.589, 0.5068, 0.7753], ["La", 0.3189, 0.2811, 0.7073], ["O", 0.5191, 0.1864, 0.7802], ["Ti", 0.8216, 0.2895, 0.9396], ["Ti", 0.6713, 0.5009, 0.6903], ["O", 0.6471, 0.1164, 0.7352], ["O", 0.5216, 0.5164, 0.6725], ["O", 0.973, 0.9831, 0.959]]}, "definitions": "The barrier for holes is the channel's valence edge less the insulator's, and that for electrons is the insulator's conduction edge less the channel's. By our own rule, the glass's valence edge passes over one filled level for every 20 anions, which in oxides usually puts it 0.2 to 0.7 eV under the highest, and with nitrogen can put it further. Its conduction edge passes over up to as many empty levels that are spread over fewer than ten atoms.", "run_times": ["r²SCAN and HSE06 on the channel's crystal (4 atoms): 11 s on 16 vCPUs (Intel Xeon).", "melt, quench and vibrations of the glass with PET-MAD, 6 runs (98 atoms): 758 to 932 s each on 4 vCPUs (Intel Xeon).", "r²SCAN relaxation of the glass in the DFT code, 6 runs (98 atoms): 260 to 879 s each on 16 vCPUs (AMD EPYC, Intel Xeon).", "levels of the glass in the DFT code, once with HSE06 and twice with dielectric-dependent PBE0, 6 runs (98 atoms): 252 to 942 s each on 16 vCPUs (AMD EPYC, Intel Xeon).", "melt and quench of the insulator on the channel with PET-MAD, 10 runs (275 atoms): 605 to 1,850 s each on 16 vCPUs (AMD EPYC, Intel Xeon).", "r²SCAN relaxation of the stack in the DFT code, 10 runs (365 atoms): 373 to 986 s each on 16 vCPUs (AMD EPYC, Intel Xeon)."]}